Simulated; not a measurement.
{"formula": "Na9FeMo6O24", "space_group": "R-3", "property": "magnetic ground state among collinear orders", "method": {"name": "r²SCAN+U (U = 2.5 eV on Fe and 2.7 eV on Mo)", "program": "dft", "known_error": "On oxides and halides with a U in our tests, it told rightly whether a magnet has a net moment or is an antiferromagnet in 158 of 184, missed measured ordered moments by 0.3 μB on average, and gave an order to 10 of 11 that really have none. Its competing phases and elements may have used any of our builds. Put on one zero, their energies agreed within 0.13 meV per atom in nine of ten, but about one magnetic run in fifty ended in another state."}, "notes": ["The moments are spins alone, and a site's is that within a sphere whose radius is about 0.4 of its atom's shortest bond.", "A label such as O4 counts that element's sites, in the structure's order.", "This is the lowest state found from nine collinear starts.", "In our tests on oxides, the gap in r²SCAN with a U missed measured ones by 0.5 eV on average, and was about as often too wide as too narrow."], "caution": "Some of these results are doubtful; see the notes after them.", "values": {"magnetic_order": "ferromagnetic", "kind_of_order_is_decided_in_this_method": false, "net_moment_μB_per_formula_unit": 5.0, "magnetisation_T": 0.097, "site_moments_μB": {"Fe": 4.03, "O4": 0.07, "O6": 0.07}}, "structure": {"cell": {"a": 14.76, "c": 19.106}, "sites": [["Na", "18f", 0.0295, 0.2378, 0.2467], ["Na", "18f", 0.0299, 0.2378, 0.051], ["Na", "18f", 0.0281, 0.2536, 0.451], ["Fe", "6c", 0, 0, 0.257], ["Mo", "18f", 0.0057, 0.1962, 0.6365], ["Mo", "18f", 0.0324, 0.2069, 0.8549], ["O", "18f", -0.0018, 0.4009, 0.4926], ["O", "18f", 0.0244, 0.6411, 0.9876], ["O", "18f", 0.0548, 0.8272, 0.4464], ["O", "18f", 0.0554, 0.9261, 0.3167], ["O", "18f", 0.0754, 0.2076, 0.9406], ["O", "18f", 0.0702, 0.1336, 0.7973], ["O", "18f", 0.0832, 0.5571, 0.2943], ["O", "18f", 0.0886, 0.5623, 0.8122]], "relaxed_in": "r²SCAN+U (U = 2.5 eV on Fe and 2.7 eV on Mo)", "starting_structure": "a calculated one from the Materials Project"}, "ground_state": {"method": "r²SCAN+U", "program": "dft", "energy_above_hull_meV_per_atom": 19}, "notes_on_the_results": {"notes": ["The magnetic order is undecided, since the lowest states are too close to rank with confidence. One of them has opposed spins and no net moment, and the values are for another. The spins lie 9.0 Å or more apart and hardly couple, so they would be paramagnetic at all but the lowest temperatures."]}}